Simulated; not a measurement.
{"formula": "La4Sb2O", "space_group": "P2_1/m", "property": "Mössbauer parameters", "of": {"nucleus": "121Sb"}, "method": {"name": "r²SCAN+rVV10", "program": "dft", "known_error": "In our tests its isomer shifts missed 16 measured ones by 0.5 mm/s on average, and its quadrupole couplings missed 83 measured ones of various elements, three of them Sb's, by 10% in the median."}, "notes": ["The parameters are for atoms at rest. Velocities are for the γ ray of 37.13 keV. The coupling is eQVzz, for the ground level's tabulated quadrupole moment Q of −543 mb (Stone, IAEA, INDC(NDS)-0833, 2021). A site's number counts its element's sites in the structure's order.", "The hyperfine field rests on the calculated magnetic order, leaves out its orbital and dipolar parts, and isn't given as a value. At Sb in Pd₂MnSb it was 15% too large (Phys. Rev. C 13, OSTI 7362589).", "The isomer shift is against InSb, from the density at the nucleus by a straight line that is fitted to the measured shifts of 16 sites. In our tests that line put InSb itself at +0.47 mm/s, and not at zero. How well it ranks similar crystals hasn't been tested.", "Spin–orbit coupling is left out, which can move the gradients at and beside Sb. In our tests it moved some heavy elements' by next to nothing, and Bi's in Bi₂Se₃ by over half.", "The gradients are those of the magnetic state, whose order, uneven filling of the orbitals or slight distortion can give a site a gradient or an asymmetry that the structure's symmetry forbids."], "caution": "The crystal's structure or ground state is in some doubt; see the notes after the results.", "structure": {"cell": {"a": 7.41, "b": 6.721, "c": 8.864, "beta": 106.78}, "sites": [["La", "2e", 0.0962, 0.25, 0.3727], ["La", "2e", 0.1246, 0.25, 0.9293], ["La", "4f", 0.4952, 0.0159, 0.7325], ["Sb", "2e", 0.7447, 0.25, 0.0574], ["Sb", "2e", 0.7876, 0.25, 0.5725], ["O", "2e", 0.2944, 0.25, 0.1981]], "relaxed_in": "r²SCAN+rVV10", "starting_structure": "a calculated one from the Alexandria database"}, "values": {"sites": {"Sb1": {"isomer_shift_mm_per_s": 1.33, "quadrupole_coupling_mm_per_s": 2.47, "Vzz_1e21_V_per_m2": -5.64, "asymmetry": 0.05, "Vzz_axis": "at 36° to its shortest bond (to La)", "contact_hyperfine_field_T": null}, "Sb2": {"isomer_shift_mm_per_s": 1.28, "quadrupole_coupling_mm_per_s": 2.76, "Vzz_1e21_V_per_m2": -6.3, "asymmetry": 0.37, "Vzz_axis": "at 18° to its shortest bond (to La)", "contact_hyperfine_field_T": null}}, "mean_isomer_shift_mm_per_s": 1.31}, "ground_state": {"method": "r²SCAN+rVV10", "program": "dft", "energy_above_hull_meV_per_atom": 102, "magnetic_order": "antiferromagnetic"}, "notes_on_the_results": {"notes": ["At Sb1 the calculation gives a contact hyperfine field of size 1.0 T.", "At Sb2 the calculation gives a contact hyperfine field of size 2.2 T.", "By Löwdin's projections, Sb1's valence shell holds 1.53 s and 3.84 p electrons, of which the p orbital along the axis of Vzz holds 1.28 electrons, and the two across it 1.28 each on average; Sb2's valence shell holds 1.53 s and 3.87 p electrons, of which the p orbital along the axis of Vzz holds 1.30 electrons, and the two across it 1.29 each on average. These counts move charge from anions to cations, so they compare only between sites with like neighbours, and to about 0.03 electron. In our tests an imbalance of under 0.2 electron followed the gradient poorly. In a few test crystals an s electron was worth about −19 mm/s of shift, and a p electron +1.", "The remaining notes are on the crystal's structure and ground state.", "DFT often gives a metal weak moments that the real one lacks, so this one's may not be real."]}, "run_times": {"this_property": ["r²SCAN+rVV10 single point with electric field gradients, 2 runs (28 atoms, spin-polarised): 3.6 min (72 k-points) and 6.5 min (120 k-points) on 16 vCPUs (Intel Xeon).", "r²SCAN+rVV10 single point (28 atoms, 120 k-points, spin-polarised): 10 min on 16 vCPUs (Intel Xeon).", "Together these used 5.5 vCPU-hours."]}}